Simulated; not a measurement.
{"formula": "Ce2P3N7", "space_group": "C2/c", "property": "magnetic ground state among collinear orders", "method": {"name": "r²SCAN", "program": "dft", "known_error": "On compounds of Ce, Yb and the actinides in our tests, it told rightly whether a magnet has a net moment or is an antiferromagnet in 29 of 41, and gave moments to 30 of 43 that have no magnetic order. Its competing phases and elements may have used any of our builds. Put on one zero, their energies agreed within 0.13 meV per atom in nine of ten, but about one magnetic run in fifty ended in another state."}, "notes": ["The moments are spins alone, and a site's is that within a sphere whose radius is about 0.4 of its atom's shortest bond.", "r²SCAN leaves the 4f electron of trivalent Ce at the Fermi level, which can make an insulator a metal. A partly filled 4f shell has several states in r²SCAN, and a calculation can end in one that is up to 0.1 eV per atom above the lowest.", "Beside the open 4f shell of trivalent Ce, Eu or Yb, the gap in r²SCAN usually opens at the 4f levels, and was 4 to 8 times too narrow in our tests on five oxides.", "The moment on Ce is the spin alone, without the orbital moment, which opposes the spin and is usually larger."], "caution": "Some of these results are doubtful; see the notes after them.", "values": {"magnetic_order": "ferromagnetic", "kind_of_order_is_decided_in_this_method": false, "net_moment_μB_per_formula_unit": 2.0, "magnetisation_T": 0.16, "site_moments_μB": {"Ce": 0.94}, "list_of_orders": [{"order": "spins opposed in none of the Ce–Ce pairs at 3.74 Å, none at 3.99 Å and all at 4.33 Å", "energy_meV_per_magnetic_atom": 0.0}, {"order": "parallel spins", "energy_meV_per_magnetic_atom": 0}, {"order": "spins opposed in all of the Ce–Ce pairs at 3.74 Å, none at 3.99 Å and none at 4.33 Å", "energy_meV_per_magnetic_atom": 0.2}, {"order": "spins opposed in all of the Ce–Ce pairs at 3.74 Å, none at 3.99 Å and all at 4.33 Å", "energy_meV_per_magnetic_atom": 0.3}]}, "structure": {"cell": {"a": 7.816, "b": 10.282, "c": 7.803, "beta": 111.24}, "sites": [["Ce", "8f", 0.2255, 0.0405, 0.4803], ["P", "4e", 0, 0.743, 0.25], ["P", "8f", 0.1134, 0.2738, 0.1336], ["N", "4e", 0, 0.3464, 0.25], ["N", "8f", 0.0281, 0.3491, 0.9299], ["N", "8f", 0.1054, 0.1202, 0.1329], ["N", "8f", 0.177, 0.1621, 0.7723]], "relaxed_in": "r²SCAN", "starting_structure": "a calculated one from the Open Quantum Materials Database"}, "ground_state": {"method": "r²SCAN", "program": "dft", "energy_above_hull_meV_per_atom": 0}, "notes_on_the_results": {"notes": ["By their coarse meshes of k-points, the list's energies can be several meV off.", "The lowest orders that were compared lie within 1 meV per magnetic atom of each other, so in this method the crystal would order only below about 10 K, if at all, unless other pairs of spins couple more strongly.", "The magnetic order is undecided, since the lowest states are too close to rank with confidence. One of them has a net moment of 1.0 μB per formula unit, and the values are for another.", "This is the lowest state found from 11 collinear starts. The list's distances and energies, per Ce, are from rougher runs with fewer k-points, on the structure relaxed from parallel spins. With the full k-points, and relaxed only where that promised a gain, the best other state (spins opposed in half of the pairs at 3.74 Å, half at 3.99 Å and half at 4.33 Å) lies 0.5 meV per Ce higher. The gap depends on the order: in r²SCAN and on the same k-points, another state, with a net moment of 1.0 μB per formula unit, has a gap that is 0.09 eV wider. In the rougher runs, an opposed order at +0.8 meV per Ce has a gap in r²SCAN that is 0.21 eV wider than parallel spins'. The list leaves out further states, from +0.5 up."]}}